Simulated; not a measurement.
{"formula": "LaRhTiO6", "space_group": "C2", "property": "Bader charges", "method": {"name": "r²SCAN, with Bader's analysis of the density", "program": "our DFT code", "known_error": "In our tests on over 100 crystals, our DFT code's and VASP's mean charges of an element differed by 0.01 e in the median, and by about 0.3 e at most, in perchlorates, where our DFT code's match a calculation with all the electrons."}, "notes": ["Sites are numbered by element in the order of the structure's list, and are given only where an element's atoms differ by 0.05 e or more.", "A Bader charge is not an oxidation state: in a salt it's usually smaller, and in an alloy it also counts how the atoms share the space.", "Our own script averages the atoms' charges, and gives any maximum of the density on a bond between two like atoms of a non-metal or metalloid to those atoms.", "The remaining notes are on the crystal's structure and ground state.", "r²SCAN can choose the wrong magnetic order, or give one to a crystal that really has none."], "caution": "The crystal's structure or ground state is in some doubt; see the notes after the results.", "structure": {"cell": {"a": 11.25, "b": 8.708, "c": 5.234, "beta": 114.89}, "sites": [["La", "2a", 0, 0, 0], ["La", "2b", 0, 0.4039, 0.5], ["Rh", "4c", 0.2465, 0.7822, 0.7167], ["Ti", "4c", 0.2255, 0.6261, 0.1942], ["O", "4c", 0.1379, 0.2376, 0.8919], ["O", "4c", 0.143, 0.157, 0.3978], ["O", "4c", 0.1429, 0.462, 0.2809], ["O", "4c", 0.1442, 0.7879, 0.2871], ["O", "4c", 0.1448, 0.6166, 0.7904], ["O", "4c", 0.1483, 0.9359, 0.7801]], "relaxed_in": "r²SCAN", "starting_structure": "a calculated one from the Alexandria database"}, "values": {"mean_charges_e": {"La": 2.29, "Rh": 1.83, "Ti": 2.31, "O": -1.07}, "charges_of_unlike_sites_e": {"O1": -1.1, "O2": -1.08, "O3": -1.1, "O4": -1.1, "O5": -1.07, "O6": -0.96}, "mean_basin_volumes_Å3": {"La": 18.3, "Rh": 10.3, "Ti": 7.0, "O": 13.4}}, "ground_state": {"method": "r²SCAN", "program": "our DFT code", "energy_above_hull_meV_per_atom": 92, "magnetic_order": "ferromagnetic", "kind_of_order_is_decided_in_this_method": false}, "notes_on_the_results": {"notes": ["The remaining notes are on the crystal's structure and ground state.", "The crystal's relaxation began in space group P312 with 9 atoms in the primitive cell, and didn't keep that symmetry.", "The magnetic order is undecided, since an order that lay near or below parallel spins in rougher runs has no final run on this structure.", "Without a U, the gap in r²SCAN of a compound with moments on an open d shell can be several times too narrow.", "The ground state leaves out spin–orbit coupling, which is strong on Rh, and can change or remove the moments, and with them the order and any gap."]}, "run_times": {"this_property": ["Our DFT code, r²SCAN single point with Bader charges (36 atoms, 384 k-points, spin-polarised): 6.6 min on 16 vCPUs (AMD EPYC)."]}}